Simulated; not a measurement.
{"title": "On fluorinated wurtzite ZnO(10-10), with 11.9 F per nm², HCOOH hands one HCOO to one Zn atom, and leaves with one of the surface's halogen atoms", "sort": "barrier of a ligand exchange", "process": "A model of a step in thermal atomic layer etching. Materials and reagents are varied systematically, so this pair needn't be a known or workable etch.", "equation": "F* + HCOOH → HCOO* + HF", "notation": "A star marks what is bound to the surface. Each gas is the one written molecule, though some would condense or form dimers, as those of Al and Ga do strongly.", "surface": "fluorinated wurtzite ZnO(10-10), with 11.9 F per nm². The reacting atom is one of the top Zn atoms, chosen for its bonds to F. It starts with 4 F and 1 O as neighbours, of which no F is terminal. Only paths that hand the ligand to that atom were searched.", "series": [{"series": "On fluorides and fluorinated surfaces, HCOOH hands one HCOO to a metal atom, and leaves with one of the surface's halogen atoms", "what_changes": "the surface", "here": "fluorinated wurtzite ZnO(10-10), with 11.9 F per nm²"}, {"series": "On fluorinated wurtzite ZnO(10-10), with 11.9 F per nm², HL hands one L to one Zn atom, and leaves with one of the surface's halogen atoms", "what_changes": "the ligand L", "here": "HCOO"}], "method": {"slab": "The slab was cut from the bulk crystal, with 4 bilayers, of which the lowest 2 are held. Some of the top layer's O were each exchanged for two F, at places that were sought with the learned potential PET-MAD and ranked in r²SCAN+rVV10. That layer is an oxyfluoride, with about a quarter of the F below the surface. Its back has the same ending, which is held too. For this record DFT relaxed all but the 72 held atoms of the slab's 144 (Zn₆₄O₄₈F₃₂), in a periodic cell of 12.23 by 12.23 Å at 116° (1.34 nm²) that is 27.5 Å high.", "dft": "Plane-wave PAW DFT, with a cutoff of 570 eV (around which the plane waves fade out), the Γ point alone, Gaussian smearing of 0.02 eV and a dipole correction. Each gas is one molecule in a box, at the same cutoff. Structures were converged on r²SCAN+rVV10's own forces, to 0.03 eV/Å unless a doubt says otherwise, by our optimiser, in which a learned potential only chooses the next point. Each energy is then a single point with a search for lower electronic states, magnetic ones included. The values in HSE06-D3(BJ), rev-vdW-DF2, RPBE and ωB97M-V are such single points on r²SCAN+rVV10's structures, and not those methods' own minima or saddles. RPBE has no dispersion term, so can put a state that dispersion binds, as it does a large adsorbed molecule, far too high.", "search": "Paths were searched with the potential PET-MAD (PET-MAD-S 1.6, learned from r²SCAN without spin), with D3(BJ) added. From 32 choices of reacting atoms it relaxed 217 poses with the bonds half made, tried to climb from 33 of them to saddles, and drove the bonds from 20 other starts, and found 15 paths, repeats included. The choices were of these sorts: H goes to a bridging F of the same Zn atom; H goes to a bridging F that isn't bonded to that Zn atom. 4 of the lowest paths were then tried in DFT. The record gives one that runs downhill from the gas if there is one, and otherwise the lowest, preferring those without side reactions. Each saddle has a negative curvature in DFT, and was followed down on both sides. A lower path, or another reaction altogether, may exist. Any barrier between the gas and the path's start wasn't searched for in DFT. Where a path's products lie above its saddle, it was ranked mostly by their energy in the potential. The potential also searched for deeper bound states, from about 30 starts in which the ligand had already passed. In r²SCAN+rVV10, none had a rise to the products over 0.1 eV above the path's largest.", "zero_point_terms": "They are harmonic, from the vibrations of 14 atoms at and around the reacting bonds, with all the others held.", "warnings": "The optimiser's points go through the program's interface for dynamics, which can warn of a trajectory's energy whenever the search jumps to an unrelated structure. A real change of electronic state at a given structure shows against its single point, and is then listed as a doubt."}, "known_errors": ["This sort missed our check against the temperatures at which chlorosilanes begin to exchange Cl for F on fluoride powders, which tests only an order. Over 14 cases, the path's highest point over the free reagent in r²SCAN+rVV10 put 16 of 22 like pairs (73%) in the measured order, where the mark was 75% and chance gives 50%. No other reagent or sort of surface was tested. Si(CH₃)₄, which doesn't react, lay above SiCl₄ on 5 of the 5 fluorides that have both values, where the mark was 5 of 6. No single step's measured barrier was found.", "A search with twice the effort and another seed led DFT to a highest saddle or a product over 0.1 eV lower in 8 of 28 repeated cases (by up to 1.19 eV), and to another sort of outcome in 3. On bare oxides alone, it found a lower one in 4 of 7. A finer k-mesh changed 14 cases' energies by 0.003 eV on average (0.4% of their mean size), and by at most 0.01.", "Molecules and crystals passed our check of the changes between like cases, against measured or tabulated enthalpies, which include the vibrations that these energies lack. r²SCAN+rVV10's mean errors, with their shares of the enthalpies' mean size, were 0.17 eV (5%) for 19 sublimations of halides, 0.10 eV (9%) for 13 gaseous dimers and adducts, 0.31 eV (33%) for 9 gas reactions that each exchange two to four F for Cl (half of it from InF₃ alone) and 0.33 eV (35%) for 4 reactions that form gaseous acetylacetonates. In the first two groups its values mostly lie above the enthalpies. On r²SCAN+rVV10's structures the four shares were 4, 8, 50 and 52% in HSE06-D3(BJ); 11, 10, 39 and 46% in rev-vdW-DF2; 43, 42, 41 and 53% in RPBE; 4, 5, 35 and 24% in ωB97M-V.", "Energies are electronic ones, extrapolated to no smearing, with no zero-point, thermal or entropy terms and no spin–orbit coupling. They hold for this slab and coverage, and the slab's size wasn't varied for this case."], "doubts": ["Some of these results are doubtful; see the notes after them."], "reacting_bonds": {"site_and_mechanism": "H goes to a bridging F of the same Zn atom", "bonds_to_form": ["O148–Zn131", "H145–F144"], "bonds_to_break": ["H145–O146"], "bonds_free_to_break_or_stay": ["F144–Zn131", "F144–Zn133"]}, "outcome": "One saddle was found on the path. The step's largest rise is from the adsorbed complex to the products apart.", "values": [{"quantity": "barrier", "definition": "The energy of the saddle less that of the adsorbed complex. The path itself starts 0.05 eV above the latter, and no barrier between those two was calculated.", "eV": {"r²SCAN+rVV10": 0.52, "HSE06-D3(BJ)": 0.6, "rev-vdW-DF2": 0.55, "RPBE": 0.72, "ωB97M-V": 0.61}, "agreement": "The slab's 4 methods with dispersion span 0.09 eV, or 17% of r²SCAN+rVV10's value.", "zero_point_term_to_add_eV": {"r²SCAN+rVV10": -0.09}}, {"quantity": "saddle's energy from the gas", "definition": "The energy of the saddle less that of the reactants apart. It's negative where the saddle lies below the gas's level.", "eV": {"r²SCAN+rVV10": -0.67, "HSE06-D3(BJ)": -0.42, "rev-vdW-DF2": -0.37, "RPBE": 0.56, "ωB97M-V": -0.51}, "agreement": "The slab's 4 methods with dispersion agree on the sign, and span 0.30 eV, or 45% of r²SCAN+rVV10's value. RPBE, without dispersion, has the opposite sign to r²SCAN+rVV10.", "zero_point_term_to_add_eV": {"r²SCAN+rVV10": -0.03}}, {"quantity": "reverse barrier", "definition": "The energy of the saddle less that of the path's end.", "eV": {"r²SCAN+rVV10": 0.08, "HSE06-D3(BJ)": 0.1, "rev-vdW-DF2": 0.08, "RPBE": 0.11, "ωB97M-V": 0.1}, "agreement": "The slab's 4 methods with dispersion span 0.02 eV.", "zero_point_term_to_add_eV": {"r²SCAN+rVV10": -0.04}}, {"quantity": "largest rise", "definition": "Each method's own largest rise from one state to a later one, between the reactants and the products, among the states that it calculated. In r²SCAN+rVV10 it's from the adsorbed complex to the products apart.", "eV": {"r²SCAN+rVV10": 0.98, "HSE06-D3(BJ)": 0.84, "rev-vdW-DF2": 0.82, "RPBE": 0.72, "ωB97M-V": 0.97}, "agreement": "The slab's 4 methods with dispersion span 0.16 eV, or 16% of r²SCAN+rVV10's value.", "zero_point_term_to_add_eV": {"r²SCAN+rVV10": -0.12}}, {"quantity": "adsorption energy", "definition": "The energy of the adsorbed complex less that of the reactants apart. It's negative where the gas binds, before it reacts. Only places near the reacting sites were searched.", "eV": {"r²SCAN+rVV10": -1.19, "HSE06-D3(BJ)": -1.02, "rev-vdW-DF2": -0.92, "RPBE": -0.16, "ωB97M-V": -1.12}, "agreement": "The slab's 4 methods with dispersion agree on the sign, and span 0.27 eV, or 23% of r²SCAN+rVV10's value. RPBE, without dispersion, has the same sign as r²SCAN+rVV10.", "zero_point_term_to_add_eV": {"r²SCAN+rVV10": 0.06}}, {"quantity": "reaction energy", "definition": "The energy of the products apart less that of the reactants apart. It's negative where the step releases energy. The surface after was relaxed from this path's end, and may not be in its lowest form.", "eV": {"r²SCAN+rVV10": -0.22, "HSE06-D3(BJ)": -0.17, "rev-vdW-DF2": -0.1, "RPBE": 0.32, "ωB97M-V": -0.15}, "agreement": "The slab's 4 methods with dispersion agree on the sign, and span 0.12 eV, or 55% of r²SCAN+rVV10's value. RPBE, without dispersion, has the opposite sign to r²SCAN+rVV10.", "zero_point_term_to_add_eV": {"r²SCAN+rVV10": -0.06}}, {"quantity": "reaction energy before anything leaves", "definition": "The energy of the path's end less that of the reactants apart.", "eV": {"r²SCAN+rVV10": -0.75, "HSE06-D3(BJ)": -0.52, "rev-vdW-DF2": -0.45, "RPBE": 0.44, "ωB97M-V": -0.62}, "agreement": "The slab's 4 methods with dispersion agree on the sign, and span 0.30 eV, or 40% of r²SCAN+rVV10's value. RPBE, without dispersion, has the opposite sign to r²SCAN+rVV10.", "zero_point_term_to_add_eV": {"r²SCAN+rVV10": 0.02}}, {"quantity": "desorption energy of what leaves", "definition": "The energy of the products apart less that of the path's end. It includes the surface's relaxation afterwards, and no barrier to it was searched for.", "eV": {"r²SCAN+rVV10": 0.54, "HSE06-D3(BJ)": 0.35, "rev-vdW-DF2": 0.35, "RPBE": -0.13, "ωB97M-V": 0.46}, "agreement": "The slab's 4 methods with dispersion agree on the sign, and span 0.19 eV, or 35% of r²SCAN+rVV10's value. RPBE, without dispersion, has the opposite sign to r²SCAN+rVV10.", "zero_point_term_to_add_eV": {"r²SCAN+rVV10": -0.08}}, {"quantity": "reaction energy once the surface has settled", "definition": "The same equation's energy, with the surface after in the lowest form that a separate search found for the ligand on that atom. It was relaxed by DFT, at a cutoff of 570 eV throughout, and no path to it was calculated. This record's doubts don't cover that form. In that form the metal atom has moved by 4.7 Å, and the value includes that. In that form, 1 of the surface's own O has changed site. That state's energy includes this, on which the methods can differ much.", "eV": {"r²SCAN+rVV10": -0.69, "rev-vdW-DF2": -0.48, "RPBE": 0.01, "HSE06-D3(BJ)": -0.6, "ωB97M-V": -0.7}, "agreement": "The slab's 4 methods with dispersion agree on the sign, and span 0.22 eV, or 32% of r²SCAN+rVV10's value."}], "rate_constants": {"about": "log₁₀ of rates in s⁻¹ over one saddle at one site, by harmonic transition-state theory. Each takes its method's energies, and r²SCAN+rVV10's quantum vibrations of the atoms that the zero-point terms cover, with those under 50 cm⁻¹ raised to that. The spread is that of the methods with dispersion. It isn't the whole error, since tunnelling, other paths, anharmonic motion and the other atoms' entropy are left out. None is given where a barrier is too low for the theory, or from a molecule that the method binds by under 3kT. They haven't been checked against measurements, and aren't rates of growth or etching.", "tables": [{"of": "From the gas over the saddle. It's for a free site and an ideal gas at 1 Torr, and holds while adsorbed molecules mostly desorb again. None is given where they would mostly fill the site. The products lie above this saddle, so the whole step can be far slower.", "rates": [{"celsius": 250, "log10_per_second": {"r²SCAN+rVV10": null, "HSE06-D3(BJ)": 4.6, "rev-vdW-DF2": 4.1, "RPBE": -4.8, "ωB97M-V": null}}, {"celsius": 350, "log10_per_second": {"r²SCAN+rVV10": null, "HSE06-D3(BJ)": 3.9, "rev-vdW-DF2": 3.5, "RPBE": -4.0, "ωB97M-V": 4.7}}]}, {"of": "From the adsorbed complex over the saddle. The molecule can desorb instead, so this doesn't rank gases by how readily they react. The products lie above this saddle, so the whole step can be far slower.", "rates": [{"celsius": 150, "log10_per_second": {"r²SCAN+rVV10": 7.2, "HSE06-D3(BJ)": 6.3, "rev-vdW-DF2": 6.8, "RPBE": null, "ωB97M-V": 6.2}, "spread_in_decades": 1.0}, {"celsius": 250, "log10_per_second": {"r²SCAN+rVV10": 8.2, "HSE06-D3(BJ)": 7.4, "rev-vdW-DF2": 7.9, "RPBE": null, "ωB97M-V": 7.4}, "spread_in_decades": 0.8}, {"celsius": 350, "log10_per_second": {"r²SCAN+rVV10": 8.9, "HSE06-D3(BJ)": 8.2, "rev-vdW-DF2": 8.6, "RPBE": null, "ωB97M-V": 8.2}, "spread_in_decades": 0.7}]}, {"of": "Backwards from the path's end over the saddle. The molecule can desorb instead, so this doesn't rank gases by how readily they react.", "rates": [{"celsius": 150, "log10_per_second": {"r²SCAN+rVV10": 12.0, "HSE06-D3(BJ)": 11.7, "rev-vdW-DF2": 12.0, "RPBE": null, "ωB97M-V": 11.7}, "spread_in_decades": 0.3}, {"celsius": 250, "log10_per_second": {"r²SCAN+rVV10": 12.0, "HSE06-D3(BJ)": 11.8, "rev-vdW-DF2": 12.0, "RPBE": null, "ωB97M-V": 11.8}, "spread_in_decades": 0.2}, {"celsius": 350, "log10_per_second": {"r²SCAN+rVV10": 12.1, "HSE06-D3(BJ)": 11.9, "rev-vdW-DF2": 12.1, "RPBE": null, "ωB97M-V": 11.9}, "spread_in_decades": 0.2}]}]}, "notes": ["The potential also found a route to the products apart with no saddle, whose top it puts at -0.2 eV, so the gas may be able to leave without crossing this one."], "states": {"about": "All of these are r²SCAN+rVV10's, unless a key names another method. An atom's number is its place in the cell, and a bonded neighbour is any atom within about 1.3 times the sum of the covalent radii, which at a saddle can be a mere contact. Energies count from the surface before the step, with any arriving gas far away. An imaginary wavenumber is from DFT's curvature along a direction that the optimiser's model gave, so its size is a lower limit. Stiff vibrations are the harmonic ones above 1300 cm⁻¹, of the atoms around the reacting bonds alone. A slab's gap and edges are those of the whole thin slab at its k-points, surface states and underside included, so they aren't the material's own. Where a molecule has no bound empty level, its LUMO is a state of its box. The dipole is the whole cell's, and is positive where its positive end is on top.", "in_order": [{"state": "the surface before the step", "is": "a minimum", "lengths_Å": {"F144–Zn131": 1.94, "F144–Zn133": 1.94}, "bonded_neighbours_Å": {"Zn131": "F139 1.92, F144 1.94, F122 2.08, F107 2.23, O117 2.01", "Zn133": "O125 1.90, O117 2.09, F144 1.94, F138 1.95", "F144": "Zn131 1.94, Zn133 1.94"}, "bader_charges_e": {"Zn131": 1.46, "Zn133": 1.41, "F144": -0.74}, "gap_eV": {"r²SCAN+rVV10": 1.79, "HSE06-D3(BJ)": 3.08}, "band_edges_from_the_vacuum_eV": {"r²SCAN+rVV10": {"highest_filled": -7.93, "lowest_empty": -6.14}, "HSE06-D3(BJ)": {"highest_filled": -8.88, "lowest_empty": -5.81}}, "dipole_e_Å": -0.04}, {"state": "the arriving gas", "is": "a molecule of CH₂O₂", "lengths_Å": {"H145–O146": 0.97}, "stiff_vibrations_per_cm": [1302, 1403, 1809, 3031, 3710], "bonded_neighbours_Å": {"H145": "O146 0.97", "O146": "H145 0.97, C147 1.34", "O148": "C147 1.20"}, "bader_charges_e": {"H145": 0.59, "O146": -1.15, "O148": -1.21}, "homo_lumo_gap_eV": {"r²SCAN+rVV10": 6.06, "HSE06-D3(BJ)": 7.47}}, {"state": "the adsorbed complex", "is": "a minimum off the path, the lowest that was found with the gas whole, which may lie at another site", "energy_eV": -1.19, "lengths_Å": {"H145–O146": 1.0, "O148–Zn131": 2.12, "H145–F143": 1.56}, "stiff_vibrations_per_cm": [1413, 1441, 1675, 3053, 3109], "bonded_neighbours_Å": {"Zn131": "F139 1.96, F144 1.97, F122 2.17, F107 2.29, O117 2.06, O148 2.12", "F143": "Zn129 2.00, Zn134 2.03", "H145": "O146 1.00", "O146": "H145 1.00, C147 1.29", "O148": "C147 1.23, Zn131 2.12"}, "bader_charges_e": {"Zn131": 1.47, "F143": -0.77, "H145": 0.67, "O146": -1.2, "O148": -1.26, "sum over the atoms from the gas": 0.05}, "gap_eV": {"r²SCAN+rVV10": 1.82, "HSE06-D3(BJ)": 3.11}, "dipole_e_Å": 0.3}, {"state": "the path's start", "is": "a minimum", "energy_eV": -1.14, "lengths_Å": {"O148–Zn131": 2.11, "H145–F144": 1.54, "H145–O146": 1.01, "F144–Zn131": 2.04, "F144–Zn133": 1.99}}, {"state": "the saddle", "is": "a saddle", "energy_eV": -0.67, "lengths_Å": {"O148–Zn131": 2.1, "H145–F144": 1.17, "H145–O146": 1.17, "F144–Zn131": 2.01, "F144–Zn133": 2.68}, "angles_deg": {"F144–Zn131–O148": 89, "O146–H145–F144": 167, "Zn131–F144–H145": 98, "Zn133–F144–H145": 61}, "imaginary_wavenumber_per_cm": 142, "stiff_vibrations_per_cm": [1355, 1404, 1491, 1693, 3081], "bonded_neighbours_Å": {"Zn131": "F139 1.94, F144 2.01, F122 2.15, F107 2.25, O117 2.07, O148 2.10", "Zn133": "O125 1.90, O117 1.99, F138 1.94", "F144": "H145 1.17, Zn131 2.01", "H145": "O146 1.17, F144 1.17", "O146": "H145 1.17, C147 1.29", "O148": "C147 1.24, Zn131 2.10"}, "bader_charges_e": {"Zn131": 1.47, "Zn133": 1.39, "F144": -0.76, "H145": 0.68, "O146": -1.23, "O148": -1.24}, "gap_eV": {"r²SCAN+rVV10": 1.83, "HSE06-D3(BJ)": 3.11}, "dipole_e_Å": 0.14}, {"state": "the path's end", "is": "a minimum", "energy_eV": -0.75, "lengths_Å": {"O148–Zn131": 2.07, "H145–F144": 0.99, "H145–O146": 1.47, "F144–Zn131": 2.15, "F144–Zn133": 3.08}, "stiff_vibrations_per_cm": [1320, 1386, 1575, 2735, 3054], "bonded_neighbours_Å": {"Zn131": "F139 1.94, F122 2.13, F144 2.15, F107 2.23, O117 2.04, O148 2.07", "Zn133": "O125 1.91, O117 2.04, O146 2.07, F138 1.96", "F144": "H145 0.99, Zn131 2.15", "H145": "F144 0.99", "O146": "C147 1.28, Zn133 2.07", "O148": "C147 1.24, Zn131 2.07"}, "bader_charges_e": {"Zn131": 1.46, "Zn133": 1.39, "F144": -0.76, "H145": 0.72, "O146": -1.25, "O148": -1.24}, "gap_eV": {"r²SCAN+rVV10": 1.82, "HSE06-D3(BJ)": 3.11}, "dipole_e_Å": 0.17, "other_bonds_since_the_reactants": "Zn133–O146 formed"}, {"state": "the surface after the step", "is": "a minimum", "lengths_Å": {"O148–Zn131": 1.98}, "stiff_vibrations_per_cm": [1385, 1386, 1606, 3034], "bonded_neighbours_Å": {"Zn131": "F139 1.94, F107 2.11, F122 2.12, O148 1.98, O117 2.00", "Zn133": "O125 1.89, O146 1.93, O117 2.09, F138 1.98", "O146": "C147 1.26, Zn133 1.93", "O148": "C147 1.26, Zn131 1.98"}, "bader_charges_e": {"Zn131": 1.43, "Zn133": 1.38, "O146": -1.25, "O148": -1.24}, "gap_eV": {"r²SCAN+rVV10": 1.79, "HSE06-D3(BJ)": 3.07}, "band_edges_from_the_vacuum_eV": {"r²SCAN+rVV10": {"highest_filled": -7.66, "lowest_empty": -5.87}, "HSE06-D3(BJ)": {"highest_filled": -8.61, "lowest_empty": -5.54}}, "dipole_e_Å": 0.15, "other_bonds_since_the_reactants": "Zn133–O146 formed"}, {"state": "the leaving gas", "is": "a molecule of HF", "lengths_Å": {"H145–F144": 0.92}, "stiff_vibrations_per_cm": [4093], "bonded_neighbours_Å": {"F144": "H145 0.92", "H145": "F144 0.92"}, "bader_charges_e": {"F144": -0.72, "H145": 0.72}, "homo_lumo_gap_eV": {"r²SCAN+rVV10": 9.74, "HSE06-D3(BJ)": 10.74}}]}, "structures": {"about": "Positions in Å of the reacting groups and the atoms that hold them, with the vacuum along +z. The minima and saddles are r²SCAN+rVV10's. The slab is periodic in its plane, so two bonded atoms may be printed a cell apart.", "the path's start": "F107 -1.10 4.82 15.89; O117 0.64 7.16 16.32; F122 1.84 4.51 16.88; O125 3.71 7.17 17.05; Zn131 0.14 5.63 17.59; Zn133 2.05 7.93 17.56; F138 2.51 9.67 18.27; F139 -0.73 4.05 18.32; F144 1.40 6.59 18.88; H145 0.43 7.01 20.00; O146 -0.39 7.29 20.50; C147 -1.41 7.14 19.72; O148 -1.38 6.70 18.57; H149 -2.36 7.47 20.17", "the saddle": "F107 -1.07 4.87 15.84; O117 0.67 7.20 16.34; F122 1.79 4.49 16.71; O125 3.62 7.26 17.05; Zn131 0.17 5.61 17.57; Zn133 2.00 8.16 17.45; F138 2.57 9.81 18.30; F139 -0.90 4.15 18.27; F144 1.67 5.92 18.87; H145 1.30 6.93 19.33; O146 0.84 7.98 19.53; C147 -0.44 7.90 19.32; O148 -0.98 7.00 18.66; H149 -1.05 8.69 19.76", "the path's end": "F107 -1.09 4.84 15.84; O117 0.67 7.17 16.32; F122 1.78 4.51 16.72; O125 3.59 7.26 17.08; Zn131 0.14 5.61 17.52; Zn133 1.98 8.18 17.52; F138 2.57 9.88 18.30; F139 -0.90 4.16 18.27; F144 1.63 5.55 19.08; H145 1.50 6.50 19.35; O146 1.03 7.89 19.33; C147 -0.25 7.82 19.32; O148 -0.90 6.97 18.68; H149 -0.80 8.55 19.93"}, "notes_on_the_results": {"doubts": ["This path leaves the surface 0.47 eV above its lowest form, so its reaction energy, and any rise to its products, overstate what the exchange has to cost once the metal atom can move."]}, "run_times": ["search for a molecule's low forms with the learned potential OrbMol-v2, 2 runs (2 to 5 atoms): 11 to 16 s each on 8 vCPUs (AMD EPYC).", "search for the step's paths with the learned potential PET-MAD and D3(BJ) (149 atoms): 2,956 s on 16 vCPUs (Intel Xeon).", "r²SCAN+rVV10 relaxation, with the learned potential PET-MAD choosing the steps, 12 runs (144 to 149 atoms): 44 to 231 s each on 16 vCPUs (AMD EPYC, AMD EPYC 9755, Intel Xeon).", "r²SCAN+rVV10 single point, with a search for lower electronic states, 15 runs (144 to 149 atoms): 71 to 277 s each on 16 vCPUs (AMD EPYC, AMD EPYC 9755, Intel Xeon).", "r²SCAN+rVV10 relaxation of a molecule in the DFT code, with the learned potential PET-MAD choosing the steps, 3 runs (2 to 5 atoms): 15 to 29 s each on 8 vCPUs (AMD EPYC, Intel Xeon).", "r²SCAN+rVV10 single point of a molecule in the DFT code, with a search for lower electronic states, 5 runs (2 to 5 atoms): 14 to 47 s each on 8 vCPUs (AMD EPYC, Intel Xeon).", "r²SCAN+rVV10 search for saddles and their ends in the DFT code, with the learned potential PET-MAD choosing the steps (149 atoms): 1,664 s on 16 vCPUs (Intel Xeon).", "rev-vdW-DF2 single point of a molecule in the DFT code, with a search for lower electronic states, 4 runs (2 to 5 atoms): 14 to 31 s each on 8 vCPUs (AMD EPYC).", "RPBE single point of a molecule in the DFT code, with a search for lower electronic states, 4 runs (2 to 5 atoms): 8 to 21 s each on 8 vCPUs (AMD EPYC).", "HSE06-D3(BJ) single point of a molecule in the DFT code, with a search for lower electronic states, 4 runs (2 to 5 atoms): 13 to 81 s each on 8 vCPUs (AMD EPYC, Intel Xeon).", "ωB97M-V single point of a molecule in the DFT code, with a search for lower electronic states, 4 runs (2 to 5 atoms): 36 to 93 s each on 8 vCPUs (AMD EPYC).", "rev-vdW-DF2 single point, with a search for lower electronic states, 3 runs (144 to 147 atoms): 48 to 138 s each on 16 vCPUs (AMD EPYC, AMD EPYC 9755).", "RPBE single point, with a search for lower electronic states, 3 runs (144 to 147 atoms): 33 to 111 s each on 16 vCPUs (AMD EPYC, AMD EPYC 9755).", "HSE06-D3(BJ) single point, with a search for lower electronic states, 2 runs (144 to 147 atoms): 16 to 20 s each on one H100.", "ωB97M-V single point, with a search for lower electronic states, 2 runs (144 to 147 atoms): 29 to 41 s each on one H100.", "rev-vdW-DF2 single points on 4 structures in the DFT code, with a search for lower electronic states (149 atoms): 274 s on 16 vCPUs (AMD EPYC).", "RPBE single points on 4 structures in the DFT code, with a search for lower electronic states (149 atoms): 202 s on 16 vCPUs (AMD EPYC).", "HSE06-D3(BJ) single points on 4 structures in the DFT code, with a search for lower electronic states (149 atoms): 2,273 s on 16 vCPUs (Intel Xeon).", "ωB97M-V single points on 4 structures in the DFT code, with a search for lower electronic states (149 atoms): 7,395 s on 16 vCPUs (Intel Xeon).", "r²SCAN+rVV10 force constants by finite differences in the DFT code, 5 runs (144 to 149 atoms): 578 to 2,166 s each on 16 vCPUs (AMD EPYC, Intel Xeon).", "r²SCAN+rVV10 force constants by finite differences in the DFT code, 2 runs (2 to 5 atoms): 41 to 152 s each on 8 vCPUs (AMD EPYC).", "search for bound states with the learned potential PET-MAD and D3(BJ) (149 atoms): 350 s on 16 vCPUs (AMD EPYC).", "search for low forms with the learned potential PET-MAD and D3(BJ), 4 runs (141 to 147 atoms): 1,259 to 4,819 s each on 16 vCPUs (AMD EPYC, Intel Xeon).", "search for low forms with the learned potential PET-MAD and D3(BJ) (144 atoms): 1,918 s on 32 vCPUs (AMD EPYC).", "HSE06-D3(BJ) single point, with a search for lower electronic states (144 atoms): 15 s on one H200.", "ωB97M-V single point, with a search for lower electronic states (144 atoms): 29 s on one H200.", "r²SCAN+rVV10 relaxation of a molecule in the DFT code, with the learned potential OrbMol-v2 choosing the steps, 2 runs (2 to 5 atoms): 12 to 16 s each on 16 vCPUs (AMD EPYC)."]}